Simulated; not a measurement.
{"formula": "GaN", "crystal": "GaN", "space_group": "P6_3mc", "property": "how much a point defect lowers the lattice thermal conductivity", "of": {"defect": "Mn on Ga's site", "site": "2b (0.3333, 0.6667, 0)", "charge": -1, "unpaired_electrons": 5, "guest's_distance_from_that_site_in_r²SCAN_Å": 0.01, "masses_amu": {"Mn": 54.9, "Ga": 69.7}, "1e20_per_cm3_as_percent_of_the_atoms": 0.11}, "series": ["Defects on Ga's site in GaN, at a charge of −1, as scatterers of heat", "Mn on Ga's site in GaN, at each charge, as a scatterer of heat", "Mn on Ga's site in different crystals, at a charge of −1, as a scatterer of heat"], "method": {"programs": "VASP 6.6.1 for the forces, phono3py 4.13 for three-phonon scattering and the Boltzmann equation, FourPhonon 1.3 for four-phonon scattering, and our own scripts for the sum over the three lowest branches, isotope scattering (by Tamura's formula), relaxations, force constants and T-matrix", "steps": ["The defect's spin and starting structure were taken from a separate search of ours in VASP, among several structures. By that search's energies in r²SCAN, set against HSE06's band edges, this is its stable charge for Fermi levels from 1.96 to 3.21 eV above the valence-band top, in a gap of 3.21 eV.", "It was relaxed in r²SCAN in supercells of 72 and 192 sites, and from r²SCAN's structure in HSE06 and in PBEsol in 72, each at that method's own lattice constants, in a uniform background charge, with its spin held. Since one k-point can distort a defect in the small supercell, r²SCAN relaxed it there with 3 symmetric ones, and the force that one alone then leaves was taken out of the other two methods' relaxations. Its distances and stretching constants are given for the large supercell in r²SCAN, and for the small one in the other two. ", "In each of those, force constants were calculated for the guest and its first neighbours, and for any far-moved or spin-bearing atoms and their neighbours, by moves of ±0.02 Å, with symmetry used for equivalent atoms. In r²SCAN's small supercell that was done for the nearest 18 atoms, out to about the second neighbours, and every method takes the outer ones' part from there. HSE06 and PBEsol take the change from the small supercell to the large one from r²SCAN. Further out, to about 9 Å, the change in the force constants comes from the defect's strain and the pure crystal's third-order constants.", "Each phonon's rate of scattering is the T-matrix's, which holds to all orders for one defect in an endless crystal (after Mingo and others, 2010). It's averaged over the defect's orientations, multiplied by the concentration, and added to the phonon's other rates. A rate that is given for a frequency is a weighted mean over the phonons within about 12% of it, each scaled to it as the fourth power (or within about 20% and as the square, for the pure crystal's). So near a sharp resonance it can be far from the rate at that very frequency. Mass and bonds interfere, so their separate parts don't add up to the whole. A resonance here is a frequency at which one scattering channel's phase shift rises through an odd multiple of π/2, where that channel scatters as strongly as it can. It may be sharp or very broad, and is counted only if the shift goes on by at least 0.1π before it falls back. The shifts are found with the crystal's spectrum smoothed over about 0.2% of its highest frequency, so a resonance that needs a sharper feature of that spectrum, such as a flat band's edge, isn't counted. In 200 tests on coarser grids of frequencies and wavevectors, 96% gave the same result within 3%. In the others the lowest resonance moved by up to 60%, or was found on only one grid.", "The pure crystal was relaxed in each method, at 0 K and with no thermal expansion. HSE06's was relaxed in r²SCAN with the hybrid's change in the forces and stress added, as found in a supercell of 72 atoms.", "Its harmonic force constants come from moving each atom by ±0.02 Å, in r²SCAN in a supercell of 192 atoms. HSE06's and PBEsol's are those, plus the method's own difference from r²SCAN in 72 atoms. Each supercell has one k-point, away from Γ, and a cutoff of 420 eV. The dipoles' long-range part has VASP's Born charges in PBEsol, and the electronic permittivity in r²SCAN from our DFT code. It's multiplied by 1.05 in HSE06 and 0.91 in PBEsol, as fitted to their distant force constants.", "Its third- and fourth-order constants were fitted to the forces in small, randomly shaken supercells, in r²SCAN and in PBEsol. HSE06 has no fit of its own. It takes r²SCAN's, with the third order multiplied by 0.99, the ratio of the two methods' cubic forces in one shaken supercell.", "The conductivity is the lattice's alone, with three-phonon, four-phonon and natural isotope scattering, and is a mean over directions unless one is named. Relaxation times were summed over a mesh of 10,935 wavevectors, except in the three lowest branches, which our own script summed over 6,000 distinct ones that crowd towards Γ. There the three- and four-phonon rates are interpolated, with the three-phonon ones near Γ calculated on meshes two and four times as fine. For longer waves than were calculated, both are taken to fall as the square of the frequency. What the full solution of the Boltzmann equation adds to the relaxation times' result was taken from a mesh of 2,025 wavevectors, and the tunnelling between branches was added."], "known_error": "This method missed our pass mark against measurements at 300 K. For 11 impurities that give few free carriers, r²SCAN's added thermal resistivity is typically off by a factor of 1.6, either way, where the mark was 1.5. The worst three are off by 2.5 to 3, and the conductivity itself typically by 22%. Of 21 pairs of their samples that differ clearly, 15 are in the right order. A twelfth impurity gave no result. It's much worse for dopants that give free carriers. For five in Si, 3C-SiC and GaN, the measured added resistivity is typically four times r²SCAN's, and can be far more, probably because the carriers' own scattering is left out. So these values aren't those of a crystal with that many free carriers. The change in the force constants is cut off beyond the nearest atoms, in every method alike. Against r²SCAN's own forces for a frozen sound wave, on ten dopants, that put the bonds' part of the scattering off by about 10% in the middle of the acoustic band, and by a typical factor of 1.5 (2.7 at worst) at the lowest frequencies tested, either way. Against published calculations of 12 defects, r²SCAN's added resistivity is within 40% for nine. For three shallow dopants it's about two to four times smaller than theirs, which we haven't explained."}, "results": {"r²SCAN": {"mean_conductivity_at_300_K_without_free_carriers_W_per_m_K": {"pure": 236, "1e17 per cm³": 236, "1e18 per cm³": 235, "1e19 per cm³": 225, "1e20 per cm³": 167, "1e21 per cm³": 72.6}, "defects_per_cm3_that_lower_it_by": {"a tenth": 2.2e+19, "half": 3.1e+20}, "with_1e20_defects_per_cm3": {"fall_at_300_K_percent": 29, "added_thermal_resistivity_at_300_K_m_K_per_kW": 1.8, "conductivity_at_300_K_with_part_of_the_scattering_W_per_m_K": {"the change of mass alone": 215, "the change of the bonds alone": 153}, "other_conductivities_W_per_m_K": {"across c, at 300 K": {"pure": 234, "with_defects": 164}, "along c, at 300 K": {"pure": 241, "with_defects": 171}, "at 200 K": {"pure": 388, "with_defects": 252}, "at 400 K": {"pure": 169, "with_defects": 126}, "at 600 K": {"pure": 106, "with_defects": 85.2}, "with boundaries that limit free paths to 20 nm, at 300 K": {"pure": 21.3, "with_defects": 18.6}, "with boundaries that limit free paths to 100 nm, at 300 K": {"pure": 61.5, "with_defects": 46.6}, "with boundaries that limit free paths to 1000 nm, at 300 K": {"pure": 147, "with_defects": 99.5}}, "below_which_half_of_the_heat_is_carried_by_relaxation_times_at_300_K": {"frequency_THz": {"pure": 3.5}, "free_path_nm": {"pure": 350}}, "mean_scattering_rates_of_phonons_at_300_K_per_ns": {"1 THz": {"by_the_defects": 0.043, "by_their_mass_alone": 0.002, "by_their_bonds_alone": 0.042, "in_the_pure_crystal": 1.3}, "1.5 THz": {"by_the_defects": 0.21, "by_their_mass_alone": 0.01, "by_their_bonds_alone": 0.21, "in_the_pure_crystal": 2.2}, "2 THz": {"by_the_defects": 0.67, "by_their_mass_alone": 0.034, "by_their_bonds_alone": 0.72, "in_the_pure_crystal": 3.9}, "3 THz": {"by_the_defects": 3.9, "by_their_mass_alone": 0.2, "by_their_bonds_alone": 5.8, "in_the_pure_crystal": 12}, "4 THz": {"by_the_defects": 23, "by_their_mass_alone": 0.96, "by_their_bonds_alone": 58, "in_the_pure_crystal": 30}, "6 THz": {"by_the_defects": 28, "by_their_mass_alone": 7.0, "by_their_bonds_alone": 38, "in_the_pure_crystal": 27}}}, "lowest_resonance": "none up to 8 THz, below which over 90% of the pure crystal's heat is carried", "the_guest's_neighbours": [{"to": "4 N", "distance_Å": 2.06, "stretching_constant_eV_per_Å2": 6.3}], "Ga's_neighbours_in_the_pure_crystal": [{"to": "4 N", "distance_Å": 1.95, "stretching_constant_eV_per_Å2": 8.2}], "principal_stiffnesses_against_moving_that_atom_alone_eV_per_Å2": {"Mn": [11.9, 11.9, 12.0], "Ga in the pure crystal": [18.7, 19.2, 19.2]}}, "HSE06": {"mean_conductivity_at_300_K_without_free_carriers_W_per_m_K": {"pure": 234, "1e17 per cm³": 234, "1e18 per cm³": 234, "1e19 per cm³": 225, "1e20 per cm³": 175, "1e21 per cm³": 79.5}, "defects_per_cm3_that_lower_it_by": {"a tenth": 2.8e+19, "half": 3.9e+20}, "with_1e20_defects_per_cm3": {"fall_at_300_K_percent": 26, "added_thermal_resistivity_at_300_K_m_K_per_kW": 1.5, "conductivity_at_300_K_with_part_of_the_scattering_W_per_m_K": {"the change of mass alone": 216, "the change of the bonds alone": 160}, "other_conductivities_W_per_m_K": {"across c, at 300 K": {"pure": 235, "with_defects": 174}, "along c, at 300 K": {"pure": 234, "with_defects": 176}, "at 200 K": {"pure": 390, "with_defects": 268}, "at 400 K": {"pure": 167, "with_defects": 131}, "at 600 K": {"pure": 104, "with_defects": 87.1}, "with boundaries that limit free paths to 20 nm, at 300 K": {"pure": 21.5, "with_defects": 19.1}, "with boundaries that limit free paths to 100 nm, at 300 K": {"pure": 60.9, "with_defects": 48.4}, "with boundaries that limit free paths to 1000 nm, at 300 K": {"pure": 144, "with_defects": 103}}, "below_which_half_of_the_heat_is_carried_by_relaxation_times_at_300_K": {"frequency_THz": {"pure": 3.4}, "free_path_nm": {"pure": 370}}, "mean_scattering_rates_of_phonons_at_300_K_per_ns": {"1 THz": {"by_the_defects": 0.037, "by_their_mass_alone": 0.0019, "by_their_bonds_alone": 0.036, "in_the_pure_crystal": 1.2}, "1.5 THz": {"by_the_defects": 0.18, "by_their_mass_alone": 0.01, "by_their_bonds_alone": 0.18, "in_the_pure_crystal": 2.1}, "2 THz": {"by_the_defects": 0.57, "by_their_mass_alone": 0.033, "by_their_bonds_alone": 0.6, "in_the_pure_crystal": 3.9}, "3 THz": {"by_the_defects": 3.1, "by_their_mass_alone": 0.19, "by_their_bonds_alone": 4.5, "in_the_pure_crystal": 12}, "4 THz": {"by_the_defects": 17, "by_their_mass_alone": 0.87, "by_their_bonds_alone": 45, "in_the_pure_crystal": 30}, "6 THz": {"by_the_defects": 22, "by_their_mass_alone": 6.8, "by_their_bonds_alone": 33, "in_the_pure_crystal": 29}}}, "lowest_resonance": "none up to 8 THz, below which over 90% of the pure crystal's heat is carried", "the_guest's_neighbours": [{"to": "3 N", "distance_Å": 2.06, "stretching_constant_eV_per_Å2": 6.7}, {"to": "1 N", "distance_Å": 2.07, "stretching_constant_eV_per_Å2": 6.0}], "Ga's_neighbours_in_the_pure_crystal": [{"to": "3 N", "distance_Å": 1.94, "stretching_constant_eV_per_Å2": 8.1}, {"to": "1 N", "distance_Å": 1.95, "stretching_constant_eV_per_Å2": 7.6}], "principal_stiffnesses_against_moving_that_atom_alone_eV_per_Å2": {"Mn": [12.2, 12.6, 12.6], "Ga in the pure crystal": [18.4, 19.4, 19.4]}}, "PBEsol": {"mean_conductivity_at_300_K_without_free_carriers_W_per_m_K": {"pure": 221, "1e17 per cm³": 221, "1e18 per cm³": 220, "1e19 per cm³": 209, "1e20 per cm³": 154, "1e21 per cm³": 67.8}, "defects_per_cm3_that_lower_it_by": {"a tenth": 2.1e+19, "half": 3e+20}, "with_1e20_defects_per_cm3": {"fall_at_300_K_percent": 30, "added_thermal_resistivity_at_300_K_m_K_per_kW": 2.0, "conductivity_at_300_K_with_part_of_the_scattering_W_per_m_K": {"the change of mass alone": 202, "the change of the bonds alone": 143}, "other_conductivities_W_per_m_K": {"across c, at 300 K": {"pure": 220, "with_defects": 152}, "along c, at 300 K": {"pure": 223, "with_defects": 158}, "at 200 K": {"pure": 367, "with_defects": 235}, "at 400 K": {"pure": 157, "with_defects": 116}, "at 600 K": {"pure": 97.0, "with_defects": 77.7}, "with boundaries that limit free paths to 20 nm, at 300 K": {"pure": 20.6, "with_defects": 17.7}, "with boundaries that limit free paths to 100 nm, at 300 K": {"pure": 58.6, "with_defects": 43.3}, "with boundaries that limit free paths to 1000 nm, at 300 K": {"pure": 138, "with_defects": 91.2}}, "below_which_half_of_the_heat_is_carried_by_relaxation_times_at_300_K": {"frequency_THz": {"pure": 3.4}, "free_path_nm": {"pure": 350}}, "mean_scattering_rates_of_phonons_at_300_K_per_ns": {"1 THz": {"by_the_defects": 0.048, "by_their_mass_alone": 0.0022, "by_their_bonds_alone": 0.047, "in_the_pure_crystal": 1.3}, "1.5 THz": {"by_the_defects": 0.24, "by_their_mass_alone": 0.011, "by_their_bonds_alone": 0.24, "in_the_pure_crystal": 2.4}, "2 THz": {"by_the_defects": 0.78, "by_their_mass_alone": 0.037, "by_their_bonds_alone": 0.83, "in_the_pure_crystal": 4.1}, "3 THz": {"by_the_defects": 4.7, "by_their_mass_alone": 0.22, "by_their_bonds_alone": 7.2, "in_the_pure_crystal": 13}, "4 THz": {"by_the_defects": 29, "by_their_mass_alone": 1.2, "by_their_bonds_alone": 64, "in_the_pure_crystal": 33}, "6 THz": {"by_the_defects": 34, "by_their_mass_alone": 7.1, "by_their_bonds_alone": 42, "in_the_pure_crystal": 29}}}, "lowest_resonance": "none up to 7.8 THz, below which over 90% of the pure crystal's heat is carried", "the_guest's_neighbours": [{"to": "4 N", "distance_Å": 2.04, "stretching_constant_eV_per_Å2": 6.3}], "Ga's_neighbours_in_the_pure_crystal": [{"to": "4 N", "distance_Å": 1.95, "stretching_constant_eV_per_Å2": 7.9}], "principal_stiffnesses_against_moving_that_atom_alone_eV_per_Å2": {"Mn": [11.1, 11.1, 11.5], "Ga in the pure crystal": [17.7, 18.4, 18.4]}}}, "agreement": "At 300 K, 1e20 of these defects per cm³ lower the mean conductivity by 29% in r²SCAN, 26% in HSE06 and 30% in PBEsol. So the methods roughly agree on the added resistivity, whose largest value is 1.35 times the smallest. Beside that of the Ga that it replaces, the guest's mean stiffness is 37% lower in r²SCAN, 35% lower in HSE06 and 38% lower in PBEsol. In every method the change of the bonds alone scatters more than that of mass. None of them has a resonance in the range that was searched.", "structure": {"host": {"cell_in_Å": {"r²SCAN": {"a": 3.189, "c": 5.193}, "HSE06": {"a": 3.184, "c": 5.18}, "PBEsol": {"a": 3.181, "c": 5.182}}, "sites_in_r²SCAN": [["Ga", "2b", 0.3333, 0.6667, 0.0], ["N", "2b", 0.3333, 0.6667, 0.3768]], "starting_structure": "a calculated one from the Materials Project"}, "the_guest's_place_in_r²SCAN_as_fractions_of_the_cell": [0.334, 0.667, 0.002], "nearby_atoms_in_r²SCAN_in_Å_from_the_guest_with_x_along_a_and_y_in_the_plane_of_a_and_b": [["Mn", 0.0, 0.0, 0.0], ["N", 1.69, -0.97, -0.69], ["N", 0.0, 1.95, -0.69], ["N", -1.69, -0.97, -0.69], ["N", 0.0, 0.0, 2.07], ["Ga", 1.59, -0.92, 2.6], ["Ga", -1.58, 2.76, -0.02], ["Ga", 0.0, 1.83, 2.6], ["Ga", 1.6, -2.75, -0.02], ["Ga", 3.18, -0.01, -0.02], ["Ga", 1.58, 2.76, -0.02], ["Ga", -1.59, -0.92, 2.6], ["Ga", 1.6, -0.93, -2.6], ["Ga", 0.0, 1.85, -2.6], ["Ga", -3.19, -0.01, -0.02], ["Ga", -1.6, -0.93, -2.6], ["Ga", -1.6, -2.75, -0.02], ["N", 0.0, 0.0, -3.25]]}, "notes": {"on all the methods": ["These values are for this defect alone, spread at random, with no clusters or precipitates. The higher concentrations may be far more than the crystal can dissolve.", "A charged defect comes with free carriers or with other defects that balance its charge, and their own scattering is left out, as is any heat that carriers conduct. For a shallow dopant, the free carriers can scatter more than the dopant does.", "The charge's pull on the ions is included only within the supercell. In 16 tests in r²SCAN, carrying it on to 11 Å by Coulomb's law typically raised the added resistivity by about 10% (from −4 to +21%), so it's probably a little low here, unless other charges screen that pull. The rates at the lowest frequencies typically rose by half, and at most nearly threefold, while some others fell. In 56 more tests it moved the lowest resonance by over 10% in about a tenth, and at most by a factor of two.", "Scattering by the defect's spin, or by its hopping between equivalent distortions, is left out.", "Spin–orbit coupling is left out.", "In r²SCAN, the added resistivity at 1e20 per cm³ changes by 1.4% without the finest mesh of wavevectors, by relaxation times, and by 4% if the second neighbours' own force constants come from the strain alone.", "The pure crystal's own force constants and scattering rates were calculated once beforehand, in 599 core-hours, which the runs below leave out.", "VASP prints its BRMIX warning once in a charged cell's first, rough run, since that starts from neutral atoms' density. That one is harmless."]}, "run_times": ["r²SCAN relaxation in VASP, 3 runs (72 to 192 atoms): 618 to 10,404 s each on 32 vCPUs (AMD EPYC, Intel Xeon).", "r²SCAN relaxation in VASP (72 atoms): 2,129 s on 16 vCPUs (AMD EPYC).", "r²SCAN force constants in VASP, 7 runs (72 atoms): 998 to 1,673 s each on 16 vCPUs (AMD EPYC, Intel Xeon).", "the change in the force constants, and the supercell's stability, 4 runs: 2 s each on 4 vCPUs (AMD EPYC, Intel Xeon).", "r²SCAN force constants in VASP, 3 runs (192 atoms): 5,305 to 12,230 s each on 32 vCPUs (AMD EPYC).", "the T-matrix, and the Boltzmann equation in phono3py, 3 runs: 226 to 261 s each on 16 vCPUs (AMD EPYC).", "the scattering's phase shifts, for any resonances, 3 runs: 56 to 58 s each on 16 vCPUs (AMD EPYC).", "HSE06 relaxation in VASP (72 atoms): 1,646 s on 32 vCPUs (AMD EPYC).", "HSE06 single point, with the orbitals' phases, in VASP (72 atoms): 810 s on 32 vCPUs (AMD EPYC).", "HSE06 force constants in VASP, 3 runs (72 atoms): 2,246 to 3,274 s each on 32 vCPUs (AMD EPYC, Intel Xeon).", "PBEsol relaxation in VASP (72 atoms): 397 s on 16 vCPUs (AMD EPYC).", "PBEsol force constants in VASP (72 atoms): 1,651 s on 16 vCPUs (AMD EPYC)."]}